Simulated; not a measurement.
{"formula": "HgZn3Te4", "space_group": "Pmn2_1", "property": "self-trapping of a carrier as a small polaron", "of": {"carrier": "hole"}, "method": {"name": "r²SCAN+rVV10 supercell at one k-point, searched from several distortions in PBEsol, with the carrier's self-interaction avoided by taking its energy from an orbital of the distorted, neutral cell and its forces from a run with a twentieth of it", "program": "VASP 6.6.1, with our DFT code for the permittivities", "known_error": "In 34 cases in oxides and halides, of which only three were free holes, it agreed with measurement on whether a carrier traps itself."}, "notes": ["Only a few of the crystal's bonds and sites were distorted, so a trap elsewhere isn't ruled out.", "The values leave out spin–orbit coupling.", "The remaining notes are on the crystal's structure and ground state.", "Without spin–orbit coupling, a narrow gap in r²SCAN+rVV10 of a compound of Sb, Te, Hg or Tl can be too wide as well as too narrow.", "With spin–orbit coupling a gap in r²SCAN+rVV10 is usually too narrow, so it needn't be nearer the real one than the gap without."], "caution": "Some of these results are doubtful; see the notes after them.", "structure": {"cell": {"a": 8.719, "b": 7.549, "c": 7.193}, "sites": [["Hg", "2a", 0, 0.1658, 0], ["Zn", "2a", 0, 0.8273, 0.4953], ["Zn", "4b", 0.2496, 0.335, 0.4935], ["Te", "2a", 0, 0.1617, 0.3906], ["Te", "2a", 0, 0.8155, 0.8617], ["Te", "4b", 0.2388, 0.6594, 0.3604]], "relaxed_in": "r²SCAN+rVV10", "starting_structure": "a calculated one from the Alexandria database"}, "values": {"trapping_energy_eV": 0.0}, "ground_state": {"method": "r²SCAN+rVV10", "program": "our DFT code", "energy_above_hull_meV_per_atom": 9, "magnetic_order": "none"}, "notes_on_the_results": {"notes": ["The supercell has 48 atoms, and its images lie 10.4 Å apart. In that cell, at one mean-value k-point, away from Γ, VASP relaxed five starting distortions with PBEsol, in which none bound the hole, and then the likeliest of them with r²SCAN+rVV10. In r²SCAN+rVV10, at that k-point, the undistorted cell's highest filled orbital is 77% on Te, 15% on Zn and 8% on Hg, counting only what lies within spheres about the atoms.", "No self-trapped hole was found. From the likeliest starting structure it spread too far to count as localised in both functionals, even when the forces that it exerts on the atoms were artificially increased. So the trapping energy is given as 0. A large polaron, wider than the cell, isn't ruled out.", "A starting distortion around a single atom was calculated for Te, and for no other element. The valence-band top is mixed with Zn's 3d levels, which r²SCAN+rVV10 puts too high. That favours a free hole, so a hole that would trap itself may have been missed."]}, "run_times": {"this_property": ["Our DFT code, r²SCAN single point, 2 runs (16 atoms): 12 s (24 k-points) and 52 s (96 k-points) on 4 vCPUs.", "Our DFT code, r²SCAN single point with band energies (16 atoms, 24 k-points, bands at 54 k-points): 18 s on 16 vCPUs (AMD EPYC).", "Our DFT code, r²SCAN single point with band energies (16 atoms, 24 k-points, bands at 9 k-points): 34 s on 4 vCPUs (Intel Xeon Platinum 8259CL).", "Our DFT code, r²SCAN DFPT Γ-point phonons, permittivity and Born charges with their ground state (16 atoms, 48 k-points, 180-point k-mesh for the density and further k-points of its own for the field's response): 13 min on 16 vCPUs (Intel Xeon)."]}}